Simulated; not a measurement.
{"film": "amorphous La₂Si₂O₇", "guest": "Na", "charge": "+1", "method": "Plane-wave PAW DFT in our DFT code, at Γ, in fixed periodic cells with one added atom of the guest. Many starts were proposed by a learned potential, and r²SCAN found every structure here, with a cutoff of 330 eV, coarse grids and a held total spin. Energies are single points at those structures, with a free spin and the program's search for lower electronic states, in r²SCAN, r²SCAN+rVV10 and PBEsol at 570 eV, and in HSE06 and DD-PBE0 at 510 eV. (The cutoffs are smooth, and the program's warnings quote their upper ends, 10% higher.) Another method may prefer another site, spin or path than r²SCAN's. DD-PBE0 is PBE0 with 1/ε∞ of exact exchange, here 0.31. A full shell with a wide gap was tested for a magnetic state only in r²SCAN. There is no spin–orbit coupling, and no thermal or zero-point term. A cell's highest filled and lowest empty Kohn–Sham levels are given where they lie at the guest, shifted for its images, which can put them outside the gap.", "cells": "The film is modelled by 6 periodic cells, with no surface, which were chosen from 8 for a low energy, a wide gap and few dangling bonds. First the learned potential PET-MAD-S 1.6 quenched them from the melt at a median rate of about 70 K/ps, with springs to keep hot anions from pairing. r²SCAN, in an earlier build of our DFT code, then aged each by keeping whichever of over 100 local disturbances lowered it, and r²SCAN+rVV10 relaxed it to zero stress. This record uses 2 of them.", "check_against_measurements": "This film and charge haven't been checked. In the method's main check, which it missed, singly charged ions' barriers in SiO₂ and As₂Se₃ were about a quarter too low. Six looser comparisons were from 56% too low to 31% too high, and four disputed or doubtful measurements were missed by factors of 2 to 9.", "known_errors": "Cells' barriers scatter by a median 21% of their mean. A missed chain leaves a barrier too high, and a missed site too low. Searched twice as hard from another seed, 11 barriers under 2.8 eV moved by a mean of 7% (37% at worst). Higher ones are usually too high: 11 moved by a mean of 12% (39% at worst), mostly downwards. The RPA, at r²SCAN's structures, differed from 113 full shells' barriers by a mean of 4%, and VASP's r²SCAN from 14 barriers by 1%. In cells four times as large, 9 barriers at charge +1 moved by a mean of 1.4%, and 3 other saddles weren't found again. Real films have rarer and deeper traps, and other defects, than a few small cells do.", "film_alone": {"atoms_in_a_cell": {"La": 20, "O": 70, "Si": 20}, "density_g_per_cm3": 4.71, "r²SCAN_permittivity_at_Γ_as_a_median_of_three_cells": {"static": 13.55, "optical": 3.24}, "gap_at_Γ_eV": {"r²SCAN": 4.78, "r²SCAN+rVV10": 4.72, "PBEsol": 4.19, "HSE06": 6.01, "DD-PBE0": 7.32}}, "definitions": "A cell's barrier is the highest top on the lowest chain of hops found that takes the guest from its lowest site to a site at least 10 Å away, and counts from the lowest site. The search, in r²SCAN, pulled the guest from the low sites in many directions, ran elastic bands between some of them, converged the saddles that mattered, and relaxed to both sides of each. The other methods were run only at the first site and r²SCAN's one or two highest tops, so they can miss their own highest. It's that atom's own barrier, with no field and no other defect. The charge is the whole cell's, and the barrier has no correction for its images. The film's strain energy is that of its atoms as they stand, with the guest taken away, over the untouched film. Its lasting change compares the last site with the first, each emptied and relaxed. Two of the film's atoms count as bonded up to 0.33 Å over their covalent radii's sum, unless both are Si, Ge, B or P and they share two or more N, O or C neighbours. A bond is listed as broken or made only if their distance also changes by over 0.5 Å, and a metal's contacts with metals, Si or Ge aren't listed.", "this_charge's_mean_energy_over_the_stablest_at_mid-gap_eV": {"r²SCAN": 0.0, "HSE06": 0.0}, "mean_barrier_eV": {"r²SCAN": 1.89, "r²SCAN+rVV10": 1.9, "PBEsol": 1.76, "HSE06": 1.88, "DD-PBE0": 1.89}, "methods_spread_percent_of_r²SCAN's": 7, "methods_agree_on_the_cells'_order": true, "rates": {"about": "log₁₀ of the rate a second of such a move, from each method's mean barrier, with an assumed prefactor of 10¹³ a second, no field, and the film and the charge unchanged. An error of 0.2 eV is 1.5 powers of ten at 400 °C.", "100 °C": {"r²SCAN": -12.5, "r²SCAN+rVV10": -12.7, "PBEsol": -10.8, "HSE06": -12.4, "DD-PBE0": -12.5, "r²SCAN's_slowest_and_fastest_cells": [-13.3, -11.8]}, "400 °C": {"r²SCAN": -1.2, "r²SCAN+rVV10": -1.2, "PBEsol": -0.2, "HSE06": -1.1, "DD-PBE0": -1.2, "r²SCAN's_slowest_and_fastest_cells": [-1.6, -0.8]}}, "by_cell": {"cell 1": {"search": "229 pulls and 16 bands met 36 sites and 11 converged saddles, in 6,945 force calls, of which the last 3,678 gained little or nothing.", "barrier_eV": {"r²SCAN": 1.94, "r²SCAN+rVV10": 1.94, "PBEsol": 1.79, "HSE06": 1.95, "DD-PBE0": 1.95, "RPA on r²SCAN's orbitals, at Γ only, with a screening cutoff of 400 eV": 2.01}, "r²SCAN": {"lowest_site": {"film's_bonds_changed": "none", "neighbours_Å": "O 2.30, O 2.33, O 2.37, O 2.51, O 2.52, O 2.74, O 2.90", "guest's_Bader_charge_e": 0.88, "cell's_moment_μB": 0, "film's_strain_energy_eV": 0.65, "atoms_within_3.6_Å_of_the_guest_xyz": "O 1.52 0.67 1.59; O -1.74 -1.40 -0.69; O 1.81 -0.67 -1.38; O 0.02 1.09 -2.26; O 0.28 -2.41 0.71; O -2.34 1.40 -0.25; O -1.41 0.12 2.53; Si 1.19 0.06 -2.66; Si -1.25 -2.69 0.14; La 3.31 0.76 0.20; La -2.25 0.26 -2.62; La 0.17 2.35 2.54; La -3.26 -0.27 1.21"}, "highest_top": {"distance_from_the_lowest_site_Å": 5.7, "film's_bonds_changed_since_then": {"broken": {"La–O": 1}, "made": {"La–O": 4}}, "neighbours_Å": "O 2.21, O 2.33, O 2.36, O 2.39, O 2.54, O 2.71, La 2.90", "guest's_Bader_charge_e": 0.86, "cell's_moment_μB": 0, "highest_filled_level": {"over_the_film's_valence_edge_eV": -0.27, "share_on_the_guest": 0.01}, "film's_strain_energy_eV": 1.76, "atoms_within_3.6_Å_of_the_guest_xyz": "O -1.28 -0.46 1.74; O -0.01 -2.31 -0.26; O 1.48 -0.14 -1.84; O 0.47 2.32 0.29; O -0.70 1.49 -1.93; Si -0.87 2.47 -0.58; O -2.08 1.72 0.24; Si 0.78 1.14 -2.53; La 2.27 -1.78 -0.29; O 2.64 0.22 1.43; Si -1.13 -2.73 -1.32; La -0.68 1.61 2.76; La -3.23 -0.37 0.53; O -2.54 -1.99 -0.97; O 1.42 -2.63 1.99"}, "hops": [{"top_eV": 1.47, "neighbours_at_the_top_Å": "O 2.08, O 2.14, O 2.24, O 2.54, O 2.54, O 2.78", "next_site_eV": 1.22, "neighbours_there_Å": "O 2.23, O 2.24, O 2.24, O 2.32, O 2.42, O 2.62", "guest_moves_Å": 2.7, "film's_largest_move_Å": 0.2}, {"top_eV": 1.89, "neighbours_at_the_top_Å": "O 2.10, O 2.16, O 2.20, O 2.77", "next_site_eV": 1.3, "neighbours_there_Å": "O 2.20, O 2.21, O 2.32, O 2.42, O 2.80, O 2.90, La 2.99", "guest_moves_Å": 3.1, "film's_largest_move_Å": 1.3}, {"top_eV": 1.94, "neighbours_at_the_top_Å": "O 2.21, O 2.33, O 2.36, O 2.39, O 2.54, O 2.71, La 2.90", "next_site_eV": 0.69, "neighbours_there_Å": "O 2.14, O 2.17, O 2.21, O 2.32, O 2.48, O 2.88", "guest_moves_Å": 5.5, "film's_largest_move_Å": 1.3, "lesser_sites_passed": 2}, {"top_eV": 1.35, "neighbours_at_the_top_Å": "O 2.13, O 2.20, O 2.23, O 2.71, La 2.99", "next_site_eV": 1.29, "neighbours_there_Å": "O 2.19, O 2.34, O 2.56, O 2.63, O 2.66, O 2.72, La 3.01, La 3.14", "guest_moves_Å": 2.3, "film's_largest_move_Å": 0.5}], "film's_bonds_changed_at_the_end": "none", "lasting_change_in_the_film_eV": 0.0}}, "cell 2": {"search": "126 pulls and 4 bands met 43 sites and 9 converged saddles, in 4,103 force calls, of which the last 3,748 gained little or nothing.", "barrier_eV": {"r²SCAN": 1.84, "r²SCAN+rVV10": 1.85, "PBEsol": 1.73, "HSE06": 1.81, "DD-PBE0": 1.83}, "r²SCAN": {"lowest_site": {"film's_bonds_changed": "none", "neighbours_Å": "O 2.25, O 2.26, O 2.31, O 2.33, O 2.38", "guest's_Bader_charge_e": 0.88, "cell's_moment_μB": 0, "film's_strain_energy_eV": 0.66, "atoms_within_3.6_Å_of_the_guest_xyz": "O -1.56 1.42 0.81; O 0.71 0.99 -1.90; O 2.24 -0.46 -0.34; O -1.63 -0.67 -1.52; O -0.54 -1.85 1.40; Si 2.12 0.25 -1.83; O 2.24 0.63 2.00; O 0.74 2.65 1.37; Si -0.49 -3.07 0.32; La -1.72 -0.17 2.70; Si -0.92 2.70 1.59; Si 3.20 -0.18 0.99; O 0.86 -3.21 -0.54; Si -2.72 -1.78 -1.12"}, "highest_top": {"distance_from_the_lowest_site_Å": 2.5, "film's_bonds_changed_since_then": "none", "neighbours_Å": "O 2.14, O 2.23, O 2.28, O 2.40, O 2.54, La 2.79, O 2.85", "guest's_Bader_charge_e": 0.86, "cell's_moment_μB": 0, "film's_strain_energy_eV": 1.0, "atoms_within_3.6_Å_of_the_guest_xyz": "O 0.84 -1.47 1.30; O -1.82 1.27 -0.19; O 1.81 0.79 -1.15; O -1.85 -0.98 1.15; O -1.22 -1.01 -1.99; Si -0.55 -1.29 2.13; La -0.53 1.49 -2.30; Si 1.83 2.12 -0.19; Si -2.79 0.18 0.47; O 2.06 1.47 1.30; O 0.45 2.89 -0.37; O -0.54 -0.20 3.30; La 3.26 -0.82 0.49"}, "hops": [{"top_eV": 1.84, "neighbours_at_the_top_Å": "O 2.14, O 2.23, O 2.28, O 2.40, O 2.54, La 2.79, O 2.85", "next_site_eV": 0.2, "neighbours_there_Å": "O 2.28, O 2.30, O 2.50, O 2.52, O 2.57", "guest_moves_Å": 6.5, "film's_largest_move_Å": 0.5}, {"top_eV": 0.74, "neighbours_at_the_top_Å": "O 2.20, O 2.30, O 2.62, O 2.62, O 2.77, O 2.77, La 2.95", "next_site_eV": 0.0, "neighbours_there_Å": "O 2.25, O 2.26, O 2.31, O 2.33, O 2.38", "guest_moves_Å": 5.3, "film's_largest_move_Å": 0.5, "lesser_sites_passed": 1}], "film's_bonds_changed_at_the_end": "none", "lasting_change_in_the_film_eV": 0.0}}}, "run_times": ["further relaxations at one charge, in r²SCAN at the searches' cutoff, in our DFT code, 2 runs (111 atoms): 1,240 to 1,356 s each on 8 vCPUs (AMD EPYC).", "a stretch of the search for hops, in r²SCAN at the searches' cutoff, in our DFT code, 7 runs (111 atoms): 1,543 to 7,455 s each on 8 vCPUs (AMD EPYC, Intel Xeon).", "bands that could complete a lower chain, in r²SCAN at the searches' cutoff, in our DFT code (111 atoms): 21 s on one H100.", "single points in r²SCAN, with the search for lower states, in our DFT code, 5 runs (110 to 111 atoms): 146 to 543 s each on 8 vCPUs (AMD EPYC).", "single points in r²SCAN, then r²SCAN+rVV10, then PBEsol, with the search for lower states, in our DFT code, 5 runs (111 atoms): 89 to 137 s each on 8 vCPUs (AMD EPYC).", "single points in HSE06, then DD-PBE0, with the search for lower states, in our DFT code, 5 runs (111 atoms): 14 to 15 s each on one H200.", "relaxations of the film with the guest taken out, in r²SCAN at the searches' cutoff, in our DFT code, 2 runs (110 atoms): 212 to 384 s each on 4 vCPUs (AMD EPYC).", "single point with r²SCAN, then the RPA, in our DFT code, 3 runs (111 atoms): 45 to 46 s each on one H200."]}